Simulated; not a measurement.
{"formula": "SrIn2SnCl6", "space_group": "R3", "property": "spin–orbit splittings at the band edges", "method": {"name": "r²SCAN with spin–orbit coupling", "program": "dft", "known_error": "In our tests on 11 semiconductors with no atom heavier than tellurium, r²SCAN's split-off energies were typically 5% under the measured ones (in Carrier and Wei, arXiv:cond-mat/0403409), while its gaps are usually too narrow, and its spin splittings have had only one test against measurement (Sakano et al., arXiv:1205.3005)."}, "notes": ["The bands, and so the gap, were made self-consistent with spin–orbit coupling, with no atom moved.", "Coordinates of k are in the reciprocal axes of the conventional cell.", "The remaining notes are on the crystal's structure and ground state.", "The gap of a halide in r²SCAN+rVV10 is typically 25 to 35% too narrow, by our tests."], "caution": "The crystal's structure or ground state is in some doubt; see the notes after the results.", "structure": {"cell": {"a": 7.995, "c": 15.797}, "sites": [["Sr", "3a", 0, 0, 0], ["In", "3a", 0, 0, 0.2579], ["In", "3a", 0, 0, 0.7559], ["Sn", "3a", 0, 0, 0.5014], ["Cl", "9b", 0.06, 0.4196, 0.7929], ["Cl", "9b", 0.0574, 0.6211, 0.2834]], "relaxed_in": "r²SCAN+rVV10", "starting_structure": "a calculated one from the Alexandria database"}, "values": {"r²SCAN_gap_without_the_coupling_eV": 3.01, "r²SCAN_gap_with_the_coupling_eV": 2.97, "valence_top_at": "zone-boundary point k = (0, 0, 1.5)", "conduction_bottom_at": "zone-boundary point k = (0, 0, 1.5)", "valence_spin_splitting_meV": 0, "valence_spin_splitting_coefficient_α_eV_Å": "under 0.05", "conduction_spin_splitting_meV": 0, "conduction_spin_splitting_coefficient_α_eV_Å": "under 0.05"}, "ground_state": {"method": "r²SCAN+rVV10", "program": "dft", "energy_above_hull_meV_per_atom": 88, "magnetic_order": "none"}, "notes_on_the_results": {"notes": ["Without the coupling, neither edge is a threefold level that lies clear of the other bands, so no split-off energy is given.", "Spins at the valence edge: the band's two branches lie within 1 meV of each other. Near the zone-boundary point k = (0, 0, 1.5) they have no splitting that is linear in k, or one with a coefficient under 0.05 eV Å. The fit gives about 0.024, which is too small to be resolved here.", "Spins at the conduction edge: the band's two branches lie within 1 meV of each other. Near the zone-boundary point k = (0, 0, 1.5) they have no splitting that is linear in k, or one with a coefficient under 0.05 eV Å. The fit gives about 0.013, which is too small to be resolved here.", "The remaining notes are on the crystal's structure and ground state.", "The crystal's relaxation moved far from the starting structure."]}, "run_times": {"this_property": ["r²SCAN single point, 2 runs (10 atoms): 12 s (50 k-points) and 23 s (162 k-points) on 4 vCPUs (Intel Xeon).", "r²SCAN single point with band energies, 2 runs (10 atoms, 50 k-points): 7 s (bands at 3 k-points) and 16 s (bands at 40 k-points) on 4 vCPUs.", "r²SCAN+SOC single point with band energies (10 atoms, 50 k-points, with a search for the band edges over many further k-points): 45 s on 16 vCPUs (Intel Xeon).", "Together these used 16 vCPU-minutes."]}}